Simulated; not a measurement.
{"formula": "Ca2RhGa6", "space_group": "C2/m", "property": "electric field gradients and quadrupole couplings", "method": {"name": "r²SCAN", "program": "dft", "known_error": "In our tests on 74 crystals, 83 quadrupole couplings of various elements lay typically 10% from the measured ones, and within 25% four times in five, though small ones can be far off."}, "notes": ["The gradients are for atoms at rest. Vzz is the tensor's principal value of largest size. A coupling is the size of eQVzz/h, for the isotope's tabulated quadrupole moment Q (Stone, IAEA, INDC(NDS)-0833, 2021). A site's number counts its element's sites in the structure's order."], "caution": "Some of these results are doubtful; see the notes after them.", "structure": {"cell": {"a": 10.147, "b": 5.756, "c": 5.999, "beta": 106.13}, "sites": [["Ca", "4i", 0.3536, 0, 0.1469], ["Rh", "2a", 0, 0, 0], ["Ga", "4i", 0.1187, 0, 0.683], ["Ga", "8j", 0.1323, 0.2712, 0.3299]], "relaxed_in": "r²SCAN", "starting_structure": "a calculated one from the Alexandria database"}, "values": {"sites": {"Ca": {"Vzz_1e21_V_per_m2": 0.81, "asymmetry": 0.4, "isotope": "43Ca", "quadrupole_coupling_size_MHz": 0.794, "highest_NQR_line_MHz": 0.167}, "Rh": {"Vzz_1e21_V_per_m2": 2.69, "asymmetry": 0.05}, "Ga1": {"Vzz_1e21_V_per_m2": -5.97, "asymmetry": 0.71, "Vzz_axis": "at 18° to its shortest bond (to Rh)", "isotope": "69Ga", "quadrupole_coupling_size_MHz": 24.7, "highest_NQR_line_MHz": 13.3}, "Ga2": {"Vzz_1e21_V_per_m2": -5.89, "asymmetry": 0.84, "Vzz_axis": "at 25° to its shortest bond (to Rh)", "isotope": "69Ga", "quadrupole_coupling_size_MHz": 24.3, "highest_NQR_line_MHz": 13.5}}}, "ground_state": {"method": "r²SCAN", "program": "dft", "energy_above_hull_meV_per_atom": 69, "magnetic_order": "none"}, "notes_on_the_results": {"notes": ["By Löwdin's projections, Ga1's p orbital along the axis of Vzz holds 0.78 electrons, and the two across it 0.68 each on average; Ga2's p orbital along the axis of Vzz holds 0.81 electrons, and the two across it 0.67 each on average. These counts move charge from anions to cations, so they compare only between sites with like neighbours, and to about 0.03 electron. In our tests an imbalance of under 0.2 electron followed the gradient poorly.", "At Ca and Rh, a coarser mesh of k-points may change the gradient by up to a quarter, or by 0.04 × 10²¹ V/m² where it is small.", "Where the asymmetry is near 1, Vzz's sign and axis say little."]}, "run_times": {"this_property": ["r²SCAN single point with electric field gradients, 2 runs (9 atoms): 16 s (1,089 k-points) and 27 s (2,352 k-points) on 16 vCPUs (AMD EPYC).", "r²SCAN single point (9 atoms, 540 k-points): 14 s on 16 vCPUs (AMD EPYC).", "Together these used 15 vCPU-minutes."]}}